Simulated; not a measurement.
{"formula": "Ba2BiInSe5", "space_group": "Cmc2_1", "property": "the band gap as a Kohn–Sham gap plus an explicit derivative discontinuity", "method": {"name": "the GLLB-SC potential, starting from the crystal as relaxed in r²SCAN+rVV10", "program": "GPAW 26.7.0", "run_in": "GLLB-SC", "in_general": "Kuisma and colleagues' potential (2010) models exact exchange, and jumps when an electron is added. It runs self-consistently on the ground state's structure, in any antiferromagnetic order, without spin–orbit coupling. Against measured gaps (Tran and Blaha's list, 2017), at measured cells, ours err by 0.35 eV without bias for 29 common s–p semiconductors. They average 0.8 eV too high for 19 wide-gap insulators, and 0.9 too low for four copper(I) compounds. GPAW gives the levels and the discontinuity, and our own scripts find the band edges. Any check in JDFTx uses pseudopotentials from an atomic solver of our own, since it can't read GPAW's files."}, "values": {"band_gap_in_GLLB-SC_in_eV": 2.0, "excess_of_the_least_direct_gap_over_the_band_gap_in_GLLB-SC_in_eV": 0.27}, "structure": {"cell": {"a": 4.325, "b": 19.093, "c": 13.23}, "sites": [["Ba", "4a", 0, 0.1134, 0], ["Ba", "4a", 0, 0.129, 0.3735], ["Bi", "4a", 0, 0.2163, 0.6632], ["In", "4a", 0, 0.442, 0.2438], ["Se", "4a", 0, 0.045, 0.6322], ["Se", "4a", 0, 0.2847, 0.0177], ["Se", "4a", 0, 0.3125, 0.32], ["Se", "4a", 0, 0.3585, 0.6843], ["Se", "4a", 0, 0.4957, 0.914]], "relaxed_in": "r²SCAN+rVV10", "starting_structure": "a measured one from the Crystallography Open Database"}, "notes_on_the_results": {"notes": ["Band gap in GLLB-SC, by GPAW, on the structure that r²SCAN+rVV10 gave: 2.00 eV, indirect, from a point near k = (0.26, 0.97, 0) to Γ. The least direct gap is 2.27 eV, at Γ. Here k is in the reciprocal axes of the conventional cell.", "The Kohn–Sham levels lie 1.40 eV apart, and the derivative discontinuity raises the empty ones by 0.60 eV.", "Band gap in r²SCAN+rVV10 itself, by our DFT code in the ground state: 1.41 eV, indirect, from a point near k = (0.26, 1, 0) to Γ."]}, "run_times": {"this_calculation": ["GPAW, GLLB-SC ground state and band-edge search (18 atoms, 20 k-points): 23 min on 16 vCPUs (AMD EPYC)."]}}